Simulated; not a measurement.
{"formula": "La3MnAlSe7", "space_group": "P6_3", "property": "lattice thermal conductivity", "of": {"temperature_K": 300}, "method": {"name": "the phonons' Boltzmann equation with three-phonon, four-phonon and isotope scattering but none by spins, and wave-like tunnelling between branches, on forces from r²SCAN+rVV10", "program": "The DFT code, phono3py 4.13 and FourPhonon 1.3, with our own scripts for the force constants", "known_error": "In our test of r²SCAN near 300 K on 44 crystals that are bonded in three dimensions, it lay typically 13% above single crystals' measured values and 50% above polycrystals', and one in ten was off by a factor of 2. None of those was a metal or a magnet, or held hydrogen."}, "notes": ["The crystal is taken as perfectly ordered, and any mixing of its elements on one kind of site, as in a solid solution, would usually lower the conductivity, and greatly if their masses differ widely.", "The conductivity is a mean over directions, for the perfect lattice as it is at 0 K, whether or not that survives to this temperature.", "The force constants were fitted to the forces in 58 randomly displaced supercells, with Born charges found by perturbation theory with PBEsol+U, on the crystal as relaxed in that, with a U of 3.9 eV on Mn.", "The forces are those of the antiferromagnetic state that was calculated, at 0 K. Heat that the spins carry is left out, and so is their scattering of phonons. That scattering would lower the lattice's part, above all where the spins are disordered. In our test at 300 K, MnF₂, MnO and MnTe, and NiO and Fe₂O₃ with a U, came out at 0.7 to 1.4 times their measured conductivities, but Cr₂O₃ at 3.4 times.", "The strongest bonds set the cubic forces' share, which says little of a loosely held atom.", "The carriers' medians are weighted by the heat that each mode carries, and that of the free path needn't be the product of the other two. These medians follow whichever modes still carry the heat, so more scattering can raise them.", "Branches are counted from the lowest at each wavevector.", "The phonons' mesh has 225 wavevectors, and a listed mode's share of the heat is that of all its equivalent wavevectors together. The modes nearest Γ also stand for the longer waves that the mesh misses, so their shares, and those of the lowest frequencies, depend on the mesh.", "Tunnelling between branches is in the conductivity, and is left out of the shares of the heat and of the medians.", "An element's sites are numbered in the order in which the structure lists them.", "The heat capacity and the diffusivity too are the vibrations' alone.", "Wavevectors q are in the reciprocal axes of the conventional cell.", "The remaining notes are on the crystal's structure and ground state.", "Without a U, the gap in r²SCAN+rVV10 of a compound with moments on an open d shell can be several times too narrow.", "r²SCAN+rVV10 can choose the wrong magnetic order, or give one to a crystal that really has none."], "values": {"conductivity_W_per_m_K": 1.2, "conductivity_by_axis_W_per_m_K": {"a": 1.0, "b": 1.0, "c": 1.6}, "isotopically_pure_conductivity_W_per_m_K": 1.2, "conductivity_in_100_nm_grains_W_per_m_K": 0.91, "conductivity_by_axis_within_one_100_nm_grain_W_per_m_K": {"a": 0.77, "b": 0.77, "c": 1.2}, "frequency_below_which_heat_is_carried_in_100_nm_grains_cm-1": {"50%": 36, "90%": 105}, "percent_of_heat_by_the_lowest_three_branches_in_100_nm_grains": 66, "lattice_thermal_diffusivity_mm2_per_s": 0.8, "isochoric_heat_capacity_MJ_per_m3_K": 1.54, "heat_carriers": {"median_free_path_nm": 35, "median_speed_km_per_s": 2.1, "median_lifetime_ps": 13, "percent_of_heat_capacity_that_carries_half_the_heat": 0.39}, "frequency_below_which_heat_is_carried_cm-1": {"50%": 30, "90%": 80}, "percent_of_heat_by_frequency_cm-1": {"0 to 20": 22, "20 to 40": 50, "40 to 60": 12, "60 to 80": 7, "80 to 100": 2, "100 to 120": 3, "over 120": 5}, "percent_of_heat_by_branch": {"1": 27, "2": 24, "3": 25, "4": 3, "5": 3, "6": 2, "7 to 72": 17}, "modes_that_carry_the_most_heat": [{"branch": 3, "at": "q = (1/5, 0, 1/9)", "equivalent_wavevectors": 12, "frequency_cm-1": 37, "speed_km_per_s": 3.5, "lifetime_ps": 13, "percent_of_heat": 8.9}, {"branch": 3, "at": "q = (1/5, 0, 0)", "equivalent_wavevectors": 6, "frequency_cm-1": 29, "speed_km_per_s": 3.5, "lifetime_ps": 18, "percent_of_heat": 7.1}, {"branch": 3, "at": "q = (0, 0, 1/9)", "equivalent_wavevectors": 2, "frequency_cm-1": 21, "speed_km_per_s": 3.5, "lifetime_ps": 62, "percent_of_heat": 7.0}, {"branch": 2, "at": "q = (1/5, 0, 0)", "equivalent_wavevectors": 6, "frequency_cm-1": 17, "speed_km_per_s": 2.3, "lifetime_ps": 32, "percent_of_heat": 5.7}, {"branch": 1, "at": "q = (1/5, 0, 1/9)", "equivalent_wavevectors": 12, "frequency_cm-1": 17, "speed_km_per_s": 1.8, "lifetime_ps": 32, "percent_of_heat": 5.6}, {"branch": 1, "at": "q = (1/5, 0, 0)", "equivalent_wavevectors": 6, "frequency_cm-1": 17, "speed_km_per_s": 2.2, "lifetime_ps": 35, "percent_of_heat": 5.6}, {"branch": 2, "at": "q = (1/5, 0, 1/9)", "equivalent_wavevectors": 12, "frequency_cm-1": 22, "speed_km_per_s": 2.2, "lifetime_ps": 22, "percent_of_heat": 5.6}, {"branch": 1, "at": "q = (1/5, 0, 2/9)", "equivalent_wavevectors": 12, "frequency_cm-1": 27, "speed_km_per_s": 2.1, "lifetime_ps": 16, "percent_of_heat": 3.1}], "heat_capacity_weighted_anharmonic_linewidth_percent_of_frequency": 2.1, "cubic_forces_at_classical_thermal_displacements_percent_of_harmonic": 18, "four_phonon_percent_of_heat_carrying_phonons_scattering": 7, "tunnelling_percent_of_conductivity": 16}, "structure": {"cell": {"a": 10.582, "c": 6.339}, "sites": [["La", "6c", 0.1456, 0.3749, 0], ["Mn", "2a", 0, 0, 0.2841], ["Al", "2b", "1/3", "2/3", 0.4156], ["Se", "2b", "1/3", "2/3", 0.7855], ["Se", "6c", 0.0942, 0.2391, 0.5428], ["Se", "6c", 0.0949, 0.5755, 0.2724]], "relaxed_in": "r²SCAN+rVV10", "starting_structure": "a guess, made by putting other elements into another crystal's structure, and relaxing or resizing it with learned potentials"}, "ground_state": {"method": "r²SCAN+rVV10", "program": "dft", "energy_above_hull_meV_per_atom": 0, "magnetic_order": "antiferromagnetic"}, "notes_on_the_results": {"notes": ["The conductivity would be 6% higher without four-phonon scattering, and unchanged in the relaxation-time approximation.", "Our own correction for the longest sound waves, which phono3py's mesh samples poorly, gives 16% of the conductivity.", "The grains' walls are taken to scatter every phonon. The conductivity in grains includes 0.20 W/(m K) of tunnelling, which was calculated again with the walls' scattering added to the modes' widths. The values by axis within one grain include tunnelling.", "Tunnelling isn't calculated again for the mean values without four-phonon scattering and with one isotope of each element, but is held at 0.20 W/(m K).", "By the fitted force constants, the lowest optical mode at Γ is 43 cm⁻¹, moving the atoms mostly perpendicular to c, with 61% of its kinetic energy on La and 37% on Se (23% on Se2 and 12% on Se3); and the lowest mode of the waves that double the cell, at M, is 34 cm⁻¹, moving the atoms mostly perpendicular to c, with 53% of its kinetic energy on La and 44% on Se (22% on Se3 and 17% on Se2). Under 40 cm⁻¹ the fit can be off by tens of cm⁻¹, and can hide a weak instability. A mode can be low because its atoms are heavy, so these shares needn't show which atom is held most loosely.", "A separate calculation of its harmonic spectrum, by frozen waves, found no imaginary mode at its own wavevectors."]}, "run_times": {"this_property": ["Drawing of randomly displaced supercells: 2 s on 4 vCPUs (AMD EPYC).", "r²SCAN+rVV10 single point, 62 runs (spin-polarised): from 37 s (72 atoms, 4 k-points) to 4.7 min (120 atoms, 12 k-points) on 16 vCPUs (AMD EPYC), summing to 77 min.", "PBEsol+U single point (24 atoms, 36 k-points, spin-polarised): 62 s on 4 vCPUs (AMD EPYC).", "PBEsol+U single point (24 atoms, 96 k-points, spin-polarised): 36 s on 16 vCPUs (AMD EPYC).", "PBEsol+U relaxation (24 atoms, 36 k-points, spin-polarised, 5 steps): 40 s on 16 vCPUs (AMD EPYC).", "PBEsol+U single point with band energies, 4 runs (24 atoms, 96 k-points, spin-polarised): from 60 s (bands at 26 k-points) to 70 s (bands at 42 k-points) on 16 vCPUs (AMD EPYC), summing to 4.3 min.", "PBEsol+U DFPT permittivity and Born charges with their ground state (24 atoms, 45 k-points, further k-points of its own for the field's response, spin-polarised): 4.1 min on 16 vCPUs (AMD EPYC).", "phono3py and FourPhonon, phonon Boltzmann transport with three-phonon scattering and randomly sampled four-phonon processes, after a fit of force constants to given forces (24 atoms, 225 three-phonon q-points): 3.3 min on 16 vCPUs (AMD EPYC).", "Together these used 24 vCPU-hours."]}}